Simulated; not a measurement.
{"formula": "CaLaMgAl2Si3O12(OH)", "space_group": "P2_1/m", "property": "Bader charges", "method": {"name": "r²SCAN, with Bader's analysis of the density", "program": "our DFT code", "known_error": "In our tests on over 100 crystals, our DFT code's and VASP's mean charges of an element differed by 0.01 e in the median, and by about 0.3 e at most, in perchlorates, where our DFT code's match a calculation with all the electrons."}, "notes": ["Sites are numbered by element in the order of the structure's list, and are given only where an element's atoms differ by 0.05 e or more.", "A Bader charge is not an oxidation state: in a salt it's usually smaller, and in an alloy it also counts how the atoms share the space.", "Our own script averages the atoms' charges, and gives any maximum of the density on a bond between two like atoms of a non-metal or metalloid to those atoms.", "The remaining notes are on the crystal's structure and ground state.", "The gap in r²SCAN is typically 20 to 30% too narrow, by our tests."], "structure": {"cell": {"a": 8.921, "b": 5.667, "c": 10.113, "beta": 114.45}, "sites": [["Ca", "2e", 0.2368, 0.25, 0.348], ["La", "2e", 0.4071, 0.25, 0.0741], ["Mg", "2e", 0.2922, 0.25, 0.711], ["Al", "2a", 0, 0, 0], ["Al", "2c", 0, 0, 0.5], ["H", "2e", 0.0552, 0.25, 0.8183], ["Si", "2e", 0.6643, 0.25, 0.4612], ["Si", "2e", 0.6846, 0.25, 0.7821], ["Si", "2e", 0.8178, 0.25, 0.1815], ["O", "2e", 0.0465, 0.25, 0.6253], ["O", "2e", 0.079, 0.25, 0.9226], ["O", "2e", 0.4884, 0.25, 0.3259], ["O", "2e", 0.535, 0.25, 0.8295], ["O", "2e", 0.6233, 0.25, 0.6058], ["O", "2e", 0.9367, 0.25, 0.0926], ["O", "2e", 0.9565, 0.25, 0.3519], ["O", "4f", 0.2058, 0.5114, 0.1567], ["O", "4f", 0.2347, 0.5071, 0.5352], ["O", "4f", 0.3058, 0.5246, 0.8588]], "relaxed_in": "r²SCAN", "starting_structure": "a calculated one from the Materials Project"}, "values": {"mean_charges_e": {"Ca": 1.65, "La": 2.26, "Mg": 1.77, "Al": 2.6, "H": 0.63, "Si": 3.32, "O": -1.65}, "charges_of_unlike_sites_e": {"O1": -1.67, "O2": -1.5, "O3": -1.58, "O4": -1.64, "O5": -1.71, "O6": -1.71, "O7": -1.71, "O8": -1.66, "O9": -1.69, "O10": -1.61}, "mean_basin_volumes_Å3": {"Ca": 11.8, "La": 17.6, "Mg": 4.7, "Al": 3.2, "H": 1.8, "Si": 2.8, "O": 14.0}}, "ground_state": {"method": "r²SCAN", "program": "our DFT code", "energy_above_hull_meV_per_atom": 0, "magnetic_order": "none"}, "run_times": {"this_property": ["Our DFT code, r²SCAN single point with Bader charges (44 atoms, 96 k-points): 33 s on 16 vCPUs (AMD EPYC)."]}}